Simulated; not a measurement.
{"formula": "AgRuF6", "space_group": "F-43m", "property": "effective masses", "method": {"name": "r²SCAN without spin–orbit coupling or phonons, as the bare bands' conductivity masses, averaged over each edge's carriers at 300 K", "program": "The DFT code and BoltzTraP2 26.3.1"}, "notes": ["The distance to the next band is the least at one k-point, among the states within 0.1 eV of the edge.", "The masses are averaged over magnetic domains.", "The moments are held in their order, which a real crystal may have lost at 300 K. Another order, even of nearly the same energy, can halve or double a heavy mass.", "The remaining notes are on the crystal's structure and ground state.", "r²SCAN can choose the wrong magnetic order, or give one to a crystal that really has none."], "caution": "Some of these results are doubtful; see the notes after them.", "values": {"electron_mass_mₑ": 8.1, "electron_density_of_states_mass_mₑ": 8.4, "effective_density_of_conduction_states_at_300_K_per_cm3": 6.2e+20, "distance_to_the_next_conduction_band_of_its_spin_eV": 0.02, "hole_mass_mₑ": 6.6, "hole_density_of_states_mass_mₑ": 5.6, "effective_density_of_valence_states_at_300_K_per_cm3": 3.3e+20, "distance_to_the_next_valence_band_of_its_spin_eV": 0.0}, "structure": {"cell": {"a": 7.846}, "sites": [["Ag", "4a", 0, 0, 0], ["Ru", "4c", 0.25, 0.25, 0.25], ["F", "24g", 0.488, 0.25, 0.25]], "relaxed_in": "r²SCAN", "starting_structure": "a calculated one from the Open Quantum Materials Database"}, "ground_state": {"method": "r²SCAN", "program": "dft", "energy_above_hull_meV_per_atom": 69, "magnetic_order": "antiferromagnetic"}, "notes_on_the_results": {"notes": ["The gap of these bands, 1.63 eV, is well under HSE06's, 3.05, so their edges may be other states than the real ones, or have other shapes.", "The magnetic cell is twice as large as the crystal's primitive cell. That folds the bands, so the next band can be the same one, brought from another wavevector.", "The remaining notes are on the crystal's structure and ground state.", "The crystal lies 69 meV per atom above another structure of this formula, one from Alexandria in space group R-3.", "In its magnetic order, a distortion strains the crystal by up to 0.2%, which is averaged out in the structure that is given.", "Without a U, the gap in r²SCAN of a compound with moments on an open d shell can be several times too narrow.", "The ground state leaves out spin–orbit coupling, which is strong on Ru, and can change or remove the moments, and with them the order and any gap."], "on_the_method": {"known_error": "We have no test on magnets or on bands as narrow as its electrons' and holes', whose masses depend strongly on the functional, and whose real carriers often hop as small polarons."}}, "run_times": {"this_property": ["r²SCAN single point with band energies, 5 runs (16 atoms, 216 k-points, spin-polarised): from 13 s (bands at 32 k-points) to 2.1 min (bands at 320 k-points) on 16 vCPUs, summing to 5.2 min.", "BoltzTraP2, band interpolation and Boltzmann transport (16 atoms, 26 bands, 191 irreducible k-points): 9 s on 4 vCPUs (Intel Xeon).", "Together these used 83 vCPU-minutes."]}}